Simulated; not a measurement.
{"formula": "IrN2", "space_group": "P2_1/c", "property": "Bader charges", "method": {"name": "r²SCAN, with Bader's analysis of the density", "program": "our DFT code", "known_error": "In our tests on over 100 crystals, our DFT code's and VASP's mean charges of an element differed by 0.01 e in the median, and by about 0.3 e at most, in perchlorates, where our DFT code's match a calculation with all the electrons."}, "notes": ["Sites are numbered by element in the order of the structure's list, and are given only where an element's atoms differ by 0.05 e or more.", "A Bader charge is not an oxidation state: in a salt it's usually smaller, and in an alloy it also counts how the atoms share the space.", "Our own script averages the atoms' charges, and gives any maximum of the density on a bond between two like atoms of a non-metal or metalloid to those atoms.", "The values leave out spin–orbit coupling."], "caution": "The crystal's structure or ground state is in some doubt; see the notes after the results.", "structure": {"cell": {"a": 4.837, "b": 4.899, "c": 4.877, "beta": 108.02}, "sites": [["Ir", "4e", 0.2327, 0.0004, 0.2203], ["N", "4e", 0.185, 0.0977, 0.7999], ["N", "4e", 0.3249, 0.5869, 0.1585]], "relaxed_in": "r²SCAN", "starting_structure": "a calculated one from the Open Quantum Materials Database"}, "values": {"mean_charges_e": {"Ir": 1.33, "N": -0.67}, "charges_of_unlike_sites_e": {"N1": -0.64, "N2": -0.69}, "mean_basin_volumes_Å3": {"Ir": 12.0, "N": 7.7}}, "ground_state": {"method": "r²SCAN", "program": "our DFT code", "energy_above_hull_meV_per_atom": 323, "magnetic_order": "none"}, "notes_on_the_results": {"notes": ["The remaining notes are on the crystal's structure and ground state.", "Learned potentials relaxed some other structures of this formula and put them higher, and DFT didn't calculate them, so one may still be lower.", "At its size, the gap in r²SCAN is typically 20 to 40% too narrow, by our tests, and can be under half the real one."]}, "run_times": {"this_property": ["Our DFT code, r²SCAN single point with Bader charges (12 atoms, 352 k-points): 16 s on 4 vCPUs (AMD EPYC)."]}}